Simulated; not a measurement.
{"formula": "CaGa2P2", "space_group": "P6_3/mmc", "property": "point defect", "of": {"defect": "S on P's site"}, "method": {"name": "HSE06 supercell at one k-point, with the atoms held where r²SCAN left them after a search in PBEsol, and corrected for its size", "program": "VASP 6.6.1, with our DFT code for the band gap and the permittivities, our DFT code for the step to the valence-band top, and pydefect 0.10.1 for the correction", "known_error": "Twenty donors' levels were 0.13 eV from measured ones on average, but the eight deeper than 0.1 eV were 0.3 off and the worst 1.2. Any check of this hybrid's levels against measurement, here or in the notes, used r²SCAN's step from the supercell's highest filled level to the valence-band top. None was repeated with the hybrid's own step, which is used here. That step is calculated in our DFT code, and is taken to be the same in VASP."}, "notes": ["Charges from +1 to −1 were calculated, in a supercell of 70 atoms whose images lie 10.2 Å apart. There, at one mean-value k-point, away from Γ, VASP relaxed eleven defect structures with PBEsol, and then, with r²SCAN, the best at each charge that the defect held. A relaxation stops, often at its first step in the second functional, once it is predicted to gain under 4 meV more in the first or 8 meV in the second, and that gain is counted. One that runs out of steps may have up to 50 meV left. The size correction (after Kumagai and Oba) uses a static permittivity of 15.1 to 18.1 by axis.", "Only the nearest neighbours are listed, so longer bonds may be left out."], "caution": "Some of these results are doubtful; see the notes after them.", "values": {"host_band_gap_eV": 0.76, "stable_charges": [1, 0, -1], "transition_levels": [{"charges": "+1/0", "above_valence_band_eV": 0.61, "below_conduction_band_eV": 0.15}, {"charges": "0/-1", "above_valence_band_eV": 0.73, "below_conduction_band_eV": 0.03}]}, "structure": {"cell": {"a": 3.84, "c": 16.398}, "sites": [["Ca", "2a", 0, 0, 0], ["Ga", "4f", "1/3", "2/3", 0.1754], ["P", "4f", "1/3", "2/3", 0.6155]], "relaxed_in": "r²SCAN", "starting_structure": "a calculated one from the Materials Project"}, "ground_state": {"method": "r²SCAN", "program": "our DFT code", "energy_above_hull_meV_per_atom": 0, "magnetic_order": "none"}, "notes_on_the_results": {"notes": ["VASP then ran HSE06 on four of the defect's structures and on the perfect cell, with the atoms held. Those are the states that were stable in r²SCAN or might become so, and the hybrid hasn't tested any other charge. The valence-band top is the perfect cell's highest level, moved by HSE06's own step from its k-point to the true top, and the gap of 0.8 eV is HSE06's by our DFT code. The step from the perfect cell's highest filled level to the valence-band top is 0.97 eV, by two HSE06 runs in our DFT code on r²SCAN's structures: the perfect supercell at its one k-point, and the crystal's own cell on a k-mesh. Having only one k-point shifts that level, usually downwards through the exact exchange, and counting the step from it cancels that error.", "As the Fermi level rises through the gap, the defect's charge goes from +1 to 0, then −1. (+1/0) lies 0.61 eV above the valence-band top and 0.15 eV below the conduction-band bottom. (0/−1) lies 0.73 eV above the valence-band top and 0.03 eV below the conduction-band bottom.", "Counting from the valence-band top, the study from r²SCAN's energies, in the same gap, has (+1/0) at 0.57 eV; (0/−1) at 0.72 eV.", "At a charge of +1, it has 3 Ga at 2.51 to 2.55 Å and 3 Ca at 2.95 Å, where P had 3 Ga at 2.43 Å and 3 Ca at 2.92 Å. At a charge of 0, with one unpaired electron, it has 3 Ga at 2.51 to 2.56 Å and 3 Ca at 2.94 Å, where P had 3 Ga at 2.43 Å and 3 Ca at 2.92 Å. At a charge of −1, it has 2 Ga at 2.44 Å and 3 Ca at 2.78 to 2.87 Å, where P had 3 Ga at 2.43 Å and 3 Ca at 2.92 Å (of which 1 Ga is now 4.02 Å away), and one Ga atom has moved 1.4 Å away from the defect's site.", "At a charge of −1 the extra electrons spread widely from each of the search's usual starting structures that settled in PBEsol, whose conduction band lies too low. So four distorted starting structures were relaxed again at a k-point where that band lies 0.62 eV higher. The lowest structure that kept those electrons localised was relaxed in r²SCAN at the usual k-point, and kept them there too.", "The charge 0 is stable by only 0.06 eV, which is within this method's error, so it may not be stable at all. The level (0/−1) lies so near the conduction-band bottom that the charge −1 may not be stable.", "The remaining notes are on the crystal's structure and ground state.", "In r²SCAN, a gap as narrow as this crystal's is often half the real one, or less."]}, "run_times": {"this_property": ["Our DFT code, r²SCAN single point (10 atoms, 72 k-points): 7 s on 4 vCPUs (Intel Xeon Platinum 8488C).", "Our DFT code, HSE06 single point with band energies (10 atoms, 98 k-points, bands at 1 k-point): 38 s on 16 vCPUs (Intel Xeon).", "Our DFT code, r²SCAN single point with band energies (10 atoms, 128 k-points, bands at 4 k-points): 11 s on 4 vCPUs (Intel Xeon Platinum 8259CL).", "Our DFT code, r²SCAN DFPT Γ-point phonons, permittivity and Born charges with their ground state (10 atoms, 128 k-points, 784-point k-mesh for the density and further k-points of its own for the field's response): 45 s on 16 vCPUs (AMD EPYC).", "pydefect, finite-size charge corrections, 16 runs: 2 to 5 s each on 4 vCPUs, summing to 40 s.", "Our DFT code, HSE06 single point of the perfect supercell for the step to the valence-band top (70 atoms, 1 k-point): 23 s on 16 vCPUs (Intel Xeon).", "Our DFT code, HSE06 single point with band edges for the step to the valence-band top (10 atoms, 128 k-points): 19 s on 16 vCPUs (Intel Xeon).", "Its runs, timed or not, include those on the perfect crystal, and the semilocal search for the defect's structures."]}}